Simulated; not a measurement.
{"formula": "Sr2V3O9", "space_group": "Cc", "property": "relaxed structure and formation energy", "method": {"name": "r²SCAN+U (U = 1 eV on V)", "program": "dft", "known_error": "On oxides and halides with a U in our tests, it missed measured formation enthalpies by 0.03 eV per atom and volumes by 1% on average. Its competing phases and elements may have used any of our builds. Put on one zero, their energies agreed within 0.13 meV per atom in nine of ten, but about one magnetic run in fifty ended in another state."}, "notes": ["A learned potential took the relaxation's first steps, and DFT finished it. No distortion of lower symmetry was looked for, except any that an order of spins or orbitals brings, so the crystal may be unstable against one.", "The hull is built from a list of measured and predicted phases of these elements, in the same method. Most of those were relaxed by a learned potential and then loosely by DFT, which in a few left the potential's cell as it was.", "The energies of the metals with a U, and of O₂, F₂ and Cl₂, each have a shift that is fitted to measured formation enthalpies.", "A label such as Sr1 counts that element's sites, in the structure's order.", "The formation energy is relative to fcc Sr (ferromagnetic in r²SCAN, unlike the real metal; the moments lower that metal by about 8 meV per Sr atom), V's fitted energy and O₂'s fitted energy.", "The relaxed crystal is itself among the listed phases, one from the Materials Project.", "Its gap is called direct or indirect in the zone of the magnetic cell, which is twice as large as the crystal's primitive cell and folds its bands.", "In our tests on six oxides and oxyhalides of Ti or V with one d electron, the gap in r²SCAN with a U was 0.1 to 0.7 eV too narrow in three, but about 0.8 too wide in the three whose measured gaps are only 0.1 to 0.2 eV.", "r²SCAN+U can choose the wrong magnetic order, or give one to a crystal that really has none.", "A U can give moments to a compound with one d electron that really has none, as it does the metal SrVO₃, and VO₂, whose ions really pair."], "caution": "Some of these results are doubtful; see the notes after them.", "values": {"formation_energy_eV_per_atom": -2.845, "energy_above_hull_meV_per_atom": 0, "band_gap_eV": 1.58, "gap_is_direct": false, "least_direct_gap_eV": 1.59, "density_g_per_cm3": 4.23, "volume_Å3_per_atom": 13.23, "magnetic_order": "antiferromagnetic", "kind_of_order_is_decided_in_this_method": true, "net_moment_μB_per_formula_unit": 0.0, "dimensions_of_bonding": 3, "is_polar": true, "nearest_neighbours_Å": {"V–O": 1.65, "Sr–O": 2.53}, "neighbours": {"Sr1": "9 O at 2.58 to 2.83 Å [2 more O at 3.30 to 3.32 Å]", "Sr2": "8 O at 2.53 to 2.81 Å [2 more O at 3.34 to 3.37 Å]", "V1 and V2": "4 O at 1.67 to 1.76 Å [VO₄ tetrahedron, angles 105 to 114°]", "V3": "6 O (1 at 1.65 and 5 at 1.97 to 2.19 Å) [VO₆ octahedron, uneven bonds, angles 77 to 101°]", "O1, O5 and O6": "2 V (1 at 1.65 to 1.73 and 1 at 1.98 to 2.19 Å) (133 to 144° apart) and 1 Sr at 2.67 to 2.81 Å", "O2 and O9": "1 V at 1.69 Å and 3 Sr at 2.58 to 2.76 Å", "O3 and O8": "2 V (1 at 1.76 and 1 at 1.97 to 1.98 Å) (122 to 131° apart) and 2 Sr at 2.53 to 2.83 Å", "O4 and O7": "1 V at 1.67 Å and 2 Sr at 2.67 to 2.72 Å"}, "shortest_distances_of_other_pairs_Å": {"V–V": 3.28, "Sr–V": 3.32, "Sr–Sr": 3.82}, "lowest_mixture_of_other_formulas": [{"formula": "Sr2V2O7", "space_group": "P4_1", "share_of_atoms": 0.786, "formation_energy_eV_per_atom": -2.94}, {"formula": "VO2", "space_group": "P2_1/c", "share_of_atoms": 0.214, "formation_energy_eV_per_atom": -2.465, "structure_is_from": "our own calculations"}], "energy_above_that_mixture_meV_per_atom": -6}, "structure": {"cell": {"a": 7.555, "b": 16.254, "c": 6.96, "beta": 119.86}, "sites": [["Sr", "4a", 0, 0.0483, 0], ["Sr", "4a", 0.0033, 0.3745, 0.5007], ["V", "4a", 0.0016, 0.4211, 0.0008], ["V", "4a", 0.0024, 0.1602, 0.5028], ["V", "4a", 0.22, 0.2448, 0.2195], ["O", "4a", 0.0023, 0.2126, 0.0093], ["O", "4a", 0.1161, 0.0988, 0.7289], ["O", "4a", 0.1435, 0.3601, 0.2379], ["O", "4a", 0.1646, 0.4821, 0.9722], ["O", "4a", 0.1702, 0.2236, 0.4726], ["O", "4a", 0.3343, 0.2746, 0.0279], ["O", "4a", 0.3381, 0.0193, 0.5319], ["O", "4a", 0.3618, 0.1388, 0.2616], ["O", "4a", 0.3885, 0.4025, 0.7794]], "relaxed_in": "r²SCAN+U (U = 1 eV on V)", "before_relaxation": {"source": "a calculated one from the Materials Project", "space_group": "Cc", "cell": {"a": 7.567, "b": 16.271, "c": 6.964, "beta": 119.91}, "sites": [["Sr", "4a", 0, 0.0486, 0], ["Sr", "4a", 0.0039, 0.3746, 0.5027], ["V", "4a", 0.0015, 0.4209, 0.0017], ["V", "4a", 0.0025, 0.16, 0.5035], ["V", "4a", 0.2206, 0.2452, 0.2213], ["O", "4a", 0.0007, 0.2132, 0.0079], ["O", "4a", 0.1177, 0.0983, 0.7307], ["O", "4a", 0.1438, 0.36, 0.2399], ["O", "4a", 0.1657, 0.4817, 0.9719], ["O", "4a", 0.17, 0.2241, 0.473], ["O", "4a", 0.3336, 0.2749, 0.0292], ["O", "4a", 0.3384, 0.0188, 0.5339], ["O", "4a", 0.36, 0.139, 0.2617], ["O", "4a", 0.3883, 0.4029, 0.7785]]}}, "notes_on_the_results": {"notes": ["Through its 9 O, Sr1 shares faces with 2 Sr, edges with 2 Sr and 3 V, and corners with 2 Sr and 6 V. Through its 8 O, Sr2 shares faces with 2 Sr, edges with 4 V, and corners with 2 Sr and 4 V. Through its 4 O, V1 shares an edge with 1 Sr, and corners with 6 Sr and 2 V (V–O–V 122 to 131°). Through its 4 O, V2 shares edges with 2 Sr, and corners with 4 Sr and 2 V (V–O–V 133 to 144°). Through its 6 O, V3 shares edges with 4 Sr, and corners with 6 V (V–O–V 122 to 144°).", "Another structure of this formula, one built by analogy with a form of Ba₂V₃O₉, in space group P2_1, lies 14 meV per atom above the crystal.", "Occupations of the d shells' natural orbitals, out of 1 for each spin, with U = 1 eV on V: V1, 0.37, 0.36, 0.34, 0.31, 0.27 in both spins; V2, 0.37, 0.35, 0.33, 0.30, 0.29 in both spins; V3, majority 0.97, 0.36, 0.28, 0.26, 0.25 and minority 0.31, 0.25, 0.21, 0.20, 0.10.", "The electrons with a U may settle in several states, and this is the lowest that a search found in this cell."]}, "run_times": {"relaxation_and_ground_state": ["The learned potential PET-OMat, first guess at the structure, which DFT may not use (28 atoms): 9 s on 4 vCPUs (Intel Xeon).", "r²SCAN+U single point, 7 runs: from 19 s (28 atoms, 20 k-points, spin-polarised, light settings) to 64 s (28 atoms, 36 k-points, spin-polarised) on 4 vCPUs, summing to 4.3 min.", "r²SCAN+U single point, 9 runs (spin-polarised): from 9 s (28 atoms, 20 k-points, light settings) to 86 s (56 atoms, 64 k-points) on 16 vCPUs, summing to 6.0 min.", "r²SCAN+U single point, 3 runs (spin-polarised): from 4 s (56 atoms, 12 k-points, light settings) to 5 s (28 atoms, 108 k-points) on one H100 GPU, summing to 12 s.", "r²SCAN+U search for the lowest filling of the orbitals, 2 runs (spin-polarised, light settings): 46 s (56 atoms, 4 k-points) and 74 s (28 atoms, 6 k-points) on 4 vCPUs (Intel Xeon 6975P-C).", "r²SCAN+U relaxation (28 atoms, 36 k-points, spin-polarised, 7 steps): 6 s on one H100 GPU.", "r²SCAN+U single point with band energies, 2 runs (56 atoms, 64 k-points, spin-polarised): 3.7 min (bands at 21 k-points) and 11 min (bands at 69 k-points) on 16 vCPUs (Intel Xeon).", "Together these used 5.9 vCPU-hours and 18 s of an H100."]}}